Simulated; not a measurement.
{"property": "binding energies and charge levels of a defect pair", "host": "wurtzite GaN", "formula": "GaN", "space_group": "P6_3mc", "defect": "F on a site of N next to In on a site of Ga", "symbol": "F_N–In_Ga", "method": "The defects' values and the gaps are calculated by DFT, and not measured. The main ones are the hybrid HSE06's, with r²SCAN's beside them where those were obtained. The program is the DFT code, a plane-wave PAW code, at 420 eV, with one mean-value k-point in each supercell. In every functional the cell is held at r²SCAN's lattice, and the host's sites and the distances between them are r²SCAN's. At each charge r²SCAN relaxed many starts in the small cell (sites, bonds made or broken, spins and random moves), and the best of those in the main cell. HSE06 then relaxed the best few at the charges that might be stable, with further starts where a carrier might settle on one atom. Charged cells have Kumagai and Oba's correction (Phys. Rev. B 89, 195205), by our own code, with the static permittivity. Band edges are the perfect crystal's in the same functional, a hybrid's from a coarse mesh plus r²SCAN's change to a fine one, and they aren't shifted to the measured gap. As a check of the size, r²SCAN's lowest structures were relaxed again in the large cell. There is no spin–orbit coupling, dispersion term or vibrational energy. Each run's spin is collinear and fixed. Open shells with no net spin were tried only on dangling bonds in a covalent crystal, or where some moments had turned over by themselves. Holes on separate anions were mostly tried only with parallel spins, so their net spin is undecided.", "known_error": "Against 60 measured levels of pairs, most of them in Si and none a deep one in an oxide, this method's HSE06 missed by 0.09 eV on average and by at most 0.42, so close levels or spins may be in the wrong order, and 14 of the 60 came out metastable or at or beyond a band's edge. Against 18 measured binding energies HSE06 missed by 0.21 eV on average and by at most 0.74, nearly always binding too strongly. Other functionals' values weren't checked against measurements. Levels in wide-gap oxides and nitrides are probably less sure, since they move with the share of exact exchange. The large cell moved about 95% of r²SCAN's levels and bindings by 0.09 eV or less, though it tends to move a layered host's further. Searching 61 defects again, with three times the random moves, found a lower state in HSE06 for 5 of them, by 0.2 to 0.5 eV, and at 7 of 183 stable charges.", "definitions": "The two parts are nearest neighbours of their kinds of site, and an interstitial lies beside its partner or on an atom beside it. A binding energy is the separate parts' energy less the pair's, so it's positive where they attract. At a fixed charge the parts share it in the cheapest way that their counted states allow, which may leave a hole (h⁺) or an electron (e⁻) to the crystal. At a given Fermi level each has its own stable charge, and electrons come and go at that level. A neutral defect is the lowest of its neutral state and its charged ones with their carriers given to the crystal, at the band's edge or self-trapped. Each charge has the lowest sites, shape and spin that were found for it, so a level may join states on unlike sites. Levels are thermodynamic. Stable charges, structures and unlabelled values are HSE06's. A level at or just beyond an edge is of a localised state, and may lie inside the real gap, above all where HSE06's is too narrow. Another functional's values are for the same charges, from its own valence band, and may lie outside its own gap. They're left out where no such state was obtained in it, or its lowest isn't counted. A state isn't counted if a carrier has over 30% of its weight spread on the far half of the atoms, so shallow, hydrogen-like levels are missing, and such a donor or acceptor shows as charged across the gap. Nor is one in which the host breaks down at an extreme charge, by joining its anions with more holes than the parts bring or by further atoms leaving their sites, though most that have a milder charge's shape do count, as do most pairs with v_O at +2. Such states weren't searched in full. A state's energy is its cell's less the perfect cell's, with its electrons exchanged at the valence band's top and no reservoir for its atoms. Its nearest atoms are in Å from its middle. An atom's moment is the spin in its share of the cell, which can be a neighbour's dangling bond's. A small v is a vacancy.", "notes_with_values_in_HSE06_unless_they_name_another_method": [], "band_gap_eV": {"HSE06": 3.2, "r2SCAN": 2.35}, "binding_energies": {"at_fixed_charge": [{"reaction": "F_N(+2) + In_Ga(0) → F_N–In_Ga(+2)", "binding_eV": {"HSE06": 0.1, "r2SCAN": 0.12, "r2SCAN_in_the_large_cell": 0.13}}, {"reaction": "F_N(0) + In_Ga(0) → F_N–In_Ga(0)", "binding_eV": {"HSE06": 0.76, "r2SCAN": 0.76, "r2SCAN_in_the_large_cell": 0.76}}], "by_fermi_level_in_HSE06": [{"fermi_level": "the valence band's top", "reaction": "F_N(+2) + In_Ga(0) → F_N–In_Ga(+2)", "binding_eV": {"HSE06": 0.1}}, {"fermi_level": "mid-gap", "reaction": "F_N(+2) + In_Ga(0) → F_N–In_Ga(+2)", "binding_eV": {"HSE06": 0.1}}, {"fermi_level": "the conduction band's bottom", "reaction": "F_N(0) + In_Ga(0) → F_N–In_Ga(0)", "binding_eV": {"HSE06": 0.76}}], "between_neutral_defects_in_HSE06": {"binding_eV": {"HSE06": 0.76}, "with_their_carriers_in_the_crystal": []}, "further_apart_in_r2SCAN": {"charge": 2, "about": "Some pairings beyond nearest neighbours, on the nearest pair's kinds of site, each relaxed once at its spin, with no search. A negative energy means that it's bound more strongly.", "pairings": [{"sites_apart_Å": 3.23, "energy_above_the_nearest_pair_eV": {"r2SCAN": 0.08}}, {"sites_apart_Å": 3.73, "energy_above_the_nearest_pair_eV": {"r2SCAN": 0.12}}, {"sites_apart_Å": 3.74, "energy_above_the_nearest_pair_eV": {"r2SCAN": 0.12}}, {"sites_apart_Å": 4.54, "energy_above_the_nearest_pair_eV": {"r2SCAN": 0.14}}, {"sites_apart_Å": 4.54, "energy_above_the_nearest_pair_eV": {"r2SCAN": 0.15}}]}}, "stable_charges_in_HSE06": [2, 0], "charge_transition_levels": [{"transition": "(+2/0)", "above_valence_band_eV": {"HSE06": 2.35, "r2SCAN": 1.77, "r2SCAN_in_the_large_cell": 1.78}, "below_conduction_band_in_HSE06_eV": 0.85}], "levels_of_metastable_charges_between": [{"transition": "(+2/+1)", "above_valence_band_eV": {"HSE06": 2.51, "r2SCAN": 1.93}, "below_conduction_band_in_HSE06_eV": 0.68}, {"transition": "(+1/0)", "above_valence_band_eV": {"HSE06": 2.19, "r2SCAN": 1.61}, "below_conduction_band_in_HSE06_eV": 1.01}], "parts_alone": {"F_N": {"stable_charges_in_HSE06": [2, 0], "charge_transition_levels": [{"transition": "(+2/0)", "above_valence_band_eV": {"HSE06": 2.68, "r2SCAN": 2.09, "r2SCAN_in_the_large_cell": 2.09}, "below_conduction_band_in_HSE06_eV": 0.51}], "levels_of_metastable_charges_between": [{"transition": "(+2/+1)", "above_valence_band_eV": {"HSE06": 2.89, "r2SCAN": 2.27, "r2SCAN_in_the_large_cell": 2.28}, "below_conduction_band_in_HSE06_eV": 0.31}, {"transition": "(+1/0)", "above_valence_band_eV": {"HSE06": 2.48, "r2SCAN": 1.91, "r2SCAN_in_the_large_cell": 1.91}, "below_conduction_band_in_HSE06_eV": 0.72}]}, "In_Ga": {"stable_charges_in_HSE06": [0], "charge_transition_levels": []}}, "states": [{"method": "HSE06", "charge": 2, "stable_for_fermi_levels_eV": [0.0, 2.35], "net_spin_μB": 0, "structure": "One F lies on a 4-fold site of N, with 3 Ga at 2.18 to 2.28 Å and 1 In at 2.27 Å. One In lies on a 4-fold site of Ga, with 3 N at 2.05 to 2.06 Å and 1 F at 2.27 Å. Those two atoms are 2.27 Å apart.", "energy_eV": {"HSE06": -2242.838}, "of_which_Kumagai_Oba_correction_eV": 0.768, "nearest_atoms": ["F 0.00 1.08 -0.35", "In 0.00 -1.08 0.35", "N -1.74 -1.88 -0.39", "N 1.73 -1.88 -0.39", "N 0.00 -0.89 2.41", "Ga -1.82 2.00 0.40", "Ga 1.83 1.99 0.40", "Ga 0.00 0.94 -2.63"]}, {"method": "HSE06", "charge": 1, "stable_for_fermi_levels_eV": null, "net_spin_μB": 1, "structure": "One F lies 0.66 Å from a 4-fold site of N, with 3 Ga at 2.06 to 2.09 Å and 1 In at 2.56 Å. One In lies on a 4-fold site of Ga, with 3 N at 2.12 Å and 1 F at 2.56 Å. Those two atoms are 2.56 Å apart. Its largest moments, in μB, are 0.31 on In and 0.14 on F.", "energy_eV": {"HSE06": -2240.323}, "of_which_Kumagai_Oba_correction_eV": 0.227}, {"method": "HSE06", "charge": 0, "stable_for_fermi_levels_eV": [2.35, 3.2], "net_spin_μB": 0, "structure": "One F lies between the sites, with 3 Ga at 1.93 to 2.28 Å and 1 N at 2.50 Å. One In lies on a 4-fold site of Ga, with 3 N at 2.16 to 2.19 Å and 1 F at 2.75 Å. A 4-fold site of N is empty, 1.08 Å from the F and 1.70 Å from the In. Those two atoms are 2.75 Å apart.", "energy_eV": {"HSE06": -2238.134}, "of_which_Kumagai_Oba_correction_eV": 0, "nearest_atoms": ["F -0.21 1.10 -0.61", "In 0.16 -1.34 0.62", "Ga 0.02 0.27 -2.33", "Ga 1.67 1.05 0.70", "Ga -1.71 1.29 0.68", "N 1.77 -2.60 -0.06", "N 0.05 -1.62 2.77", "N -1.58 -2.51 -0.04", "N -1.61 3.08 0.00", "N -1.61 1.19 -2.72", "N 1.65 2.93 0.03", "Ga -1.56 3.00 -1.97"], "next_state_found": {"method": "HSE06", "higher_by_eV": {"HSE06": 0.05}, "net_spin_μB": 0, "structure": "One F lies between the sites, with 2 Ga at 1.92 to 1.94 Å, 1 In at 2.30 Å and 1 N at 2.49 Å. One In lies on a 4-fold site of Ga, with 3 N at 2.13 to 2.20 Å, 1 F at 2.30 Å and 1 Ga at 2.75 Å. A 4-fold site of N is empty, 1.00 Å from the F and 1.74 Å from the In. Those two atoms are 2.30 Å apart."}}, {"method": "HSE06", "charge": -1, "stable_for_fermi_levels_eV": null, "net_spin_μB": 1, "structure": "One F lies between the sites, with 3 Ga at 1.87 to 2.24 Å. One In lies 0.39 Å from a 4-fold site of Ga, with 3 N at 2.18 to 2.24 Å and 2 Ga at 2.80 Å. A 4-fold site of N is empty, 1.35 Å from the F and 1.57 Å from the In. Those two atoms are 2.91 Å apart. Its largest moments, in μB, are 0.20 on Ga, 0.19 on Ga and 0.12 on In.", "energy_eV": {"HSE06": -2234.111}, "of_which_Kumagai_Oba_correction_eV": 0.098}], "search": {"charges_tried": [-2, -1, 0, 1, 2, 3, 4], "r2SCAN_relaxations_in_the_small_cell": 305, "r2SCAN_relaxations_in_the_main_cell": 33, "HSE06_relaxations": 13}, "host_crystal": {"lattice": "relaxed in r²SCAN", "primitive_cell_Å": ["3.1830 0.0000 0.0000", "-1.5915 2.7566 0.0000", "0.0000 0.0000 5.1833"], "atoms_Å": ["Ga 0.0000 1.8377 0.0001", "Ga 1.5915 0.9189 2.5917", "N 0.0000 1.8377 1.9530", "N 1.5915 0.9189 4.5447"], "static_permittivity_in_r2SCAN_xx_yy_zz": [9.6, 9.6, 10.6], "supercells": {"small": {"atoms": 72, "nearest_image_Å": 9.9}, "main": {"atoms": 156, "nearest_image_Å": 12.6, "matrix": [[3, -1, 1], [-2, -3, 2], [1, -2, -2]], "k_point": [0.23, 0.27, 0.25]}, "large": {"atoms": 312, "nearest_image_Å": 16.4}}}, "run_times": ["search of many r²SCAN relaxations, four at a time, in the small cell, 10 runs (72 atoms): 330 to 1,031 s each on 16 vCPUs (AMD EPYC).", "r²SCAN relaxation, in the main cell, 40 runs: 49 to 216 s each on 8 vCPUs (AMD EPYC, Intel Xeon).", "HSE06 band edges, in the primitive cell (4 atoms): 11 s on 32 vCPUs (AMD EPYC).", "r²SCAN band edges, in the primitive cell, 2 runs (4 atoms): 6 to 9 s each on 32 vCPUs (AMD EPYC).", "HSE06 relaxation, in the main cell, 14 runs: 6 to 13 s each on one H100.", "r²SCAN relaxation, in the large cell: 58 s on 32 vCPUs (AMD EPYC).", "r²SCAN relaxation, in the large cell, 2 runs: 6 to 7 s each on one H100."]}